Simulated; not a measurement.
{"formula": "SrFeC", "space_group": "P4/nmm", "property": "electric field gradients and quadrupole couplings", "method": {"name": "r²SCAN+rVV10", "program": "dft", "known_error": "In our tests on 74 crystals, none a known magnet or with a U, 83 quadrupole couplings lay typically 10% from the measured ones, but small ones can be far off, and in four salts with nearly degenerate d orbitals Fe's Mössbauer splittings were mostly 1.6 to 3 times too large."}, "notes": ["The gradients are for atoms at rest. Vzz is the tensor's principal value of largest size. A coupling is the size of eQVzz/h, for the isotope's tabulated quadrupole moment Q (Stone, IAEA, INDC(NDS)-0833, 2021).", "The gradients are those of the magnetic state, whose order, uneven filling of the orbitals or slight distortion can give a site a gradient or an asymmetry that the structure's symmetry forbids. Where it makes a site's atoms differ, the largest is given. An NQR line leaves out the hyperfine field of that order, which would split it.", "The remaining notes are on the crystal's structure and ground state.", "r²SCAN puts the magnetic metals Cr, Fe and Co too low in energy beside many of their compounds, so one that has been made can seem unstable, most of all where that element is among its competing phases.", "r²SCAN+rVV10 can give a metal moments that are too large, or that the real one lacks, and can choose the wrong order."], "caution": "Some of these results are doubtful; see the notes after them.", "structure": {"origin_choice": 2, "cell": {"a": 3.528, "c": 8.724}, "sites": [["Sr", "2c", 0.25, 0.25, 0.29], ["Fe", "2a", 0.75, 0.25, 0], ["C", "2c", 0.25, 0.25, 0.9048]], "relaxed_in": "r²SCAN+rVV10", "starting_structure": "a calculated one from the Open Quantum Materials Database"}, "values": {"sites": {"Sr": {"Vzz_1e21_V_per_m2": -9.56, "asymmetry": 0.0, "Vzz_axis": "along c (towards a neighbouring C)", "isotope": "87Sr", "quadrupole_coupling_size_MHz": 70.5, "highest_NQR_line_MHz": 11.8}, "Fe": {"Vzz_1e21_V_per_m2": 5.69, "asymmetry": 0.0}, "C": {"Vzz_1e21_V_per_m2": 1.38, "asymmetry": 0.0}}}, "ground_state": {"method": "r²SCAN+rVV10", "program": "dft", "energy_above_hull_meV_per_atom": 168, "magnetic_order": "antiferromagnetic"}, "notes_on_the_results": {"notes": ["At Fe and C, a coarser mesh of k-points may change the gradient by up to a quarter, or by 0.04 × 10²¹ V/m² where it is small."]}, "run_times": {"this_property": ["r²SCAN+rVV10 single point with electric field gradients, 2 runs (6 atoms, spin-polarised): 37 s (1,620 k-points) and 69 s (3,888 k-points) on 16 vCPUs (AMD EPYC)."]}}